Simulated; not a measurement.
{"property": "capture of carriers at a defect's level", "host": "β-Ga₂O₃", "formula": "Ga2O3", "space_group": "C2/m", "defect": "Ca on a site of Ga next to a vacancy of O", "symbol": "Ca_Ga–v_O", "level": "(+1/0)", "lies_on": "site 1 of O's 3 kinds (3 Ga at a mean 1.91 Å in the crystal) and site 2 of Ga's 2 kinds (6 O at a mean 2.00 Å in the crystal)", "series": ["Capture at the levels of Ca_Ga–v_O in β-Ga₂O₃", "Capture at the (+1/0) level of Ca_Ga in β-Ga₂O₃, alone and with a neighbouring defect", "Capture at the (+1/0) level of v_O in β-Ga₂O₃, alone and with a neighbouring defect"], "method": "Every value is calculated by DFT, and not measured, in our plane-wave PAW DFT code. Each is under its method's name: the screened hybrid HSE06; DD-r²SCAN, which is r²SCAN with a share of 1/ε∞ = 0.265 of unscreened exact exchange; the middle-range hybrid HISS; or plain r²SCAN, whose gap is too narrow. The cell has 170 sites, on r²SCAN's lattice, with one mean-value k-point and smooth cutoffs centred on 510 eV (HSE06 and HISS) and 540 eV (DD-r²SCAN and r²SCAN). Each charge's start came from a search of many sites, shapes and spins in r²SCAN and HSE06, on an earlier build. HSE06 relaxed those starts. To find two states that a downhill path joins, one charge's structure is then given the other charge and relaxed. Each method relaxed both states at those spins, and followed each along the line through the minima, with closed shells kept unpolarised. Lower electronic states were searched for at both minima's structures, and not at the other points. The points take a looser SCF tolerance than the default, which moved a test's energy by under 0.2 meV. Where the carrier leaves its orbital on the defect, the difference of the two curves is extended as a straight line. Levels have Kumagai and Oba's correction (Phys. Rev. B 89, 195205), and count from that method's own band edges. The ions beyond the cell are added, as a second vibration that a point charge displaces, to the relaxation energies, Huang–Rhys factors, light, barriers and cross-sections. Cross-sections follow Alkauskas, Yan and Van de Walle (Phys. Rev. B 90, 075202), on each method's anharmonic curves. All take HSE06's electron–phonon coupling with the bands within 26 meV of the edge, uncorrected for the cell's charge, and a point charge's Sommerfeld factor at HSE06's harmonic mean mass. That analysis is by our own code. There is no spin–orbit coupling, dispersion term, vibrational entropy or narrowing of the gap by vibrations.", "lab_check": {"result": "This kind missed most of the marks that were set before it was compared with measurements. Only its levels passed. The figures are HSE06's, mostly for Si, Ge and GaN, and no gate oxide or silicon nitride was checked.", "levels": "Passed in HSE06 and DD-r²SCAN, and missed in the other two. 55 of 57 were found, and missed by 0.13 eV on average (10% of the gap), and by up to 0.67. DD-r²SCAN's missed by 0.13, HISS's by 0.18 and r²SCAN's by 0.28. Differences within a host missed by 0.14 eV, which is 90% of their mean size, though those over 0.2 eV had the right sign in 93% of pairs. The only three in oxides (Ga₂O₃ and ZnO) were all about 0.4 eV too shallow (34 to 71% of their depth). HSE06's gaps of GaN and AlN are 8% too narrow, and the other hybrids' 5 to 16% too wide. Oxides' gaps may be further off.", "relaxation_energies": "Missed. 20 were too large by 0.17 eV on average (53% of the measured mean), as an offset and not a factor, and the other hybrids' were larger still. In GaN about 0.07 eV of that comes from how the measured ones are defined. Changes within a host were good to 28%, and those over 0.1 eV had the right sign in 96% of pairs. Ten phonon energies were 37% too low, largely as they leave out the ions beyond the cell.", "light": "Missed. All 16 energies were too low, by 0.45 eV on average (17%; DD-r²SCAN's missed by 12% and HISS's by 11%) and by up to 1.3 in ZnO, though changes over 0.2 eV within a host all had the right sign. Ten widths in GaN were within 11% on average, but their order was unreliable.", "cross_sections": "Missed badly. 30 of 44 got a value. The 16 that release under three times their relaxation energy were off by a median factor of 10, and by up to 10⁵. The other 14 were off by a median factor of about 6,000, and by up to 10¹⁰ or more, nearly all too low, as were all 7 at attractive centres.", "barriers": "Missed. The cross-sections' own had a value for only 11, which missed by 0.02 eV on average, or as much as their size. Of the 16 classical barriers on the curves, 8 were under 0.1 eV, and the rest were 0.12 to 2.3 eV. So a high barrier or a small cross-section here doesn't show that the real capture is slow."}, "known_error": "A random sample, of 69 levels of 25 defects, was repeated in HSE06 in a cell about twice as large, at one k-point. In gaps over 2 eV the levels moved by 0.3% of the gap on average, the relaxation energies by 1.5% of their mean and the barriers by 5% of theirs. In narrower gaps those were 1.3%, 7% and 27%, the last mostly in a few cases. Cross-sections typically moved under twofold, but at worst by over 10⁵ (in Ge). By the later, fuller set of those repeats, about one in nine distances between the minima, and one in seven Huang–Rhys factors, moved by 10% or more. Searching 26 crossings in all coordinates changed their barriers by about 20% of their mean, and lowered 5 by over 0.1 eV. In a small cell, VASP's HSE06 repeated 172 sums of the two relaxation energies to 0.3% of their mean in the wider gaps, and to 0.5% in the narrower. In one more it ended in another electronic state, and was 55% higher. A barrier that rests on an extended curve is rough. Searching 61 defects again, with three times the random moves, found a lower state at 7 of their 183 stable charges (4%).", "definitions": "Q is the mass-weighted distance along the straight line from the higher charge's minimum (x = 0) to the lower's (x = 1). A charge's relaxation energy is its energy at the other's structure above its own minimum. Its phonon energy is from the cell's curvature along Q about that minimum, and its Huang–Rhys factor counts the phonons in its relaxation. A barrier on the curves is the least classical energy at which the two states meet, with the carrier at its band's edge. Tunnelling or a crossing off the line can make a real activation energy far lower, and a repulsive centre's field adds to it. Marcus's is (released − λ)²/4λ, for the mean relaxation energy λ, where the two are within twofold. A capture is inverted if it releases more than the final charge's relaxation energy. Light's energies are vertical ones, between the level and that band's edge. They're given where they lie in the gap and both charges keep the carrier on the defect, and don't show that it glows. A width is at half height, for a Gaussian. It takes one vibration along the line for all those in the cell, and so is narrower than they would give wherever soft and stiff ones both take part. A cross-section is for direct capture by many phonons alone, into one final structure, and is the coefficient over √(3kT/m), with the density-of-states mass. It leaves out capture through excited or hydrogen-like states, other vibrations, Auger capture and light, so a real one can be far larger. The carrier is taken to be in its band, though many oxides trap holes by themselves. A host's atom between the sites, with an empty site beside it, has sometimes just swung aside by about 1 Å, with its bonds whole. A small v is a vacancy.", "notes_with_values_in_HSE06_unless_they_name_another_method": ["In this host HSE06 traps a hole with no defect, about 0.24 eV from its band's edge. So a defect binds one only by as much as its level is deeper than that.", "Some of these results are doubtful; see the notes after them."], "band_gap_eV": {"HSE06": 4.21, "DD-r²SCAN": 5.54, "HISS": 5.39, "r²SCAN": 3.02}, "level_above_valence_band_eV": {"HSE06": 3.49, "DD-r²SCAN": 4.13, "HISS": 4.13, "r²SCAN": 2.55}, "distance_between_the_minima_u½Å": {"HSE06": 9.75, "DD-r²SCAN": 9.34, "HISS": 8.89, "r²SCAN": 10.03}, "longest_move_of_an_atom_Å": {"HSE06": 1.09, "DD-r²SCAN": 1.05, "HISS": 1.0, "r²SCAN": 1.11}, "part_of_each_relaxation_energy_from_ions_beyond_the_cell_eV": 0.3, "states": [{"charge": 1, "net_spin_μB": 0, "structure_in_HSE06": "One Ga lies between the sites, with 5 O at 1.82 to 2.33 Å. One Ca lies on a 6-fold site of Ga, with 5 O at 2.14 to 2.35 Å. A 3-fold site of O is empty, 2.95 Å from the Ga and 1.74 Å from the Ca. The two empty sites are 1.83 Å apart. Those two atoms are 4.00 Å apart.", "relaxation_energy_eV": {"HSE06": 2.05, "DD-r²SCAN": 2.11, "HISS": 2.14, "r²SCAN": 1.92}, "phonon_energy_meV": {"HSE06": 19, "DD-r²SCAN": 19, "HISS": 18, "r²SCAN": 20}, "Huang_Rhys_factor": {"HSE06": 94.0, "DD-r²SCAN": 100.0, "HISS": 110.0, "r²SCAN": 86.0}}, {"charge": 0, "net_spin_μB": 1, "structure_in_HSE06": "One Ca lies on a 6-fold site of Ga, with 5 O at 2.14 to 2.31 Å. A 3-fold site of O is empty, 1.85 Å from the Ca.", "relaxation_is_a_rough_one_from_an_extended_curve_in": "HSE06, DD-r²SCAN, HISS and r²SCAN", "relaxation_energy_eV": {"HSE06": 2.28, "DD-r²SCAN": 2.45, "HISS": 2.55, "r²SCAN": 2.52}, "phonon_energy_meV": {"HSE06": 24, "DD-r²SCAN": 24, "HISS": 25, "r²SCAN": 23}, "Huang_Rhys_factor": {"HSE06": 88.0, "DD-r²SCAN": 92.0, "HISS": 95.0, "r²SCAN": 100.0}}], "electron_capture": {"reaction": "Ca_Ga–v_O(+1) + e⁻ → Ca_Ga–v_O(0)", "centre": "attractive", "energy_released_eV": {"HSE06": 0.71, "DD-r²SCAN": 1.41, "HISS": 1.26, "r²SCAN": 0.47}, "barrier_rests_on_an_extended_curve_in": "HSE06, DD-r²SCAN, HISS and r²SCAN", "Marcus's_barrier_eV": {"HSE06": 0.24, "DD-r²SCAN": 0.08, "HISS": 0.12, "r²SCAN": 0.34}, "absorbed_light_that_frees_the_carrier_eV": {"HSE06": 2.76, "DD-r²SCAN": 3.53, "HISS": 3.4, "r²SCAN": 2.39}, "doubts_on_the_cross_section": "An attractive centre often captures much faster through its hydrogen-like states.", "direct_multiphonon_cross_section_at_300_K_cm²": {"HSE06": 4.4e-19, "DD-r²SCAN": 5.7e-15, "HISS": 1e-15, "r²SCAN": 3.9e-21}, "its_range_among_the_hybrids_in_decades": 4.1, "in_HSE06": {"coupling_eV_per_u½Å": 0.11, "coupling_taken_at": "Ca_Ga–v_O(0)", "Sommerfeld_factor_at_300_K": 7.7, "coefficient_at_300_K_cm³_per_s": 1e-11, "cross_section_cm²": {"150 K": "under 1e-24", "450 K": 4.5e-17}, "its_activation_energy_near_300_K_eV": 0.36}}, "hole_capture": {"reaction": "Ca_Ga–v_O(0) + h⁺ → Ca_Ga–v_O(+1)", "centre": "neutral", "energy_released_eV": {"HSE06": 3.49, "DD-r²SCAN": 4.13, "HISS": 4.13, "r²SCAN": 2.55}, "Marcus's_barrier_eV": {"HSE06": 0.21, "DD-r²SCAN": 0.37, "HISS": 0.34, "r²SCAN": 0.01}, "emitted_light_eV": {"HSE06": 1.45, "DD-r²SCAN": 2.02, "HISS": 1.99, "r²SCAN": 0.63}, "its_width_at_0_K_eV": {"HSE06": 0.49, "DD-r²SCAN": 0.5, "HISS": 0.52, "r²SCAN": 0.46}, "doubts_on_the_cross_section": "The coupling along the line is very weak, as it is where symmetry forbids it, so other vibrations, or a band just past the edge, may carry the capture. In r²SCAN the curves cross close to the minimum at which the coupling was taken, where a coupling that is linear in the move vanishes, so the cross-section may be off tenfold or more, mostly by being too small.", "direct_multiphonon_cross_section_at_300_K_cm²": {"HSE06": 1.6e-22, "DD-r²SCAN": "under 1e-24", "HISS": "under 1e-24", "r²SCAN": 1.4e-18}, "in_HSE06": {"coupling_eV_per_u½Å": 0.0037, "coupling_taken_at": "Ca_Ga–v_O(0)", "Sommerfeld_factor_at_300_K": 1.0, "coefficient_at_300_K_cm³_per_s": 9.8e-16, "cross_section_cm²": {"150 K": 1.4e-23, "450 K": 1.5e-21}, "its_activation_energy_near_300_K_eV": 0.13}}, "agreement_between_methods": {"the_level_lies": {"in the gap's upper half": "HSE06, DD-r²SCAN, HISS and r²SCAN"}, "the_lower_barrier_on_the_curves_is": {"the electron's": "HSE06, DD-r²SCAN and HISS", "the hole's": "r²SCAN"}, "the_electron's_capture_is": {"not inverted": "HSE06, DD-r²SCAN, HISS and r²SCAN"}, "the_hole's_capture_is": {"inverted": "HSE06, DD-r²SCAN, HISS and r²SCAN"}, "range_of_λ_among_the_hybrids_as_percent_of_its_mean": 8}, "atoms_in_HSE06": {"orbital_that_takes_the_carrier": "By Löwdin's projections at x = 0.5 and one k-point, which can make like atoms differ, it has 22% on Ga1 (mostly p), 11% on Ca1 (mostly s) and 11% on Ga2 (mostly p), and 13% on the half of the atoms that is furthest from the defect.", "bonds_and_near_distances_that_change_most_Å_from_+1_to_0": ["Ga1–O8 2.327 → 3.397", "Ga1–O7 2.310 → 3.371", "Ga1–Ga2 4.641 → 3.617", "Ga1–Ca1 3.996 → 3.208", "O8–Ga6 2.224 → 2.014", "O2–Ca1 3.011 → 3.213", "Ga4–O7 2.031 → 1.938", "O11–Ga5 2.007 → 1.938"], "shortest_distances_between_a_vacancy's_neighbours_Å": ["Ga–Ca 3.25 → 3.24 (3.04 in the perfect crystal)", "Ga–Ca 4.00 → 3.21 (3.30 in the perfect crystal)", "Ga–Ga 4.64 → 3.62 (3.30 in the perfect crystal)"], "columns": "atom | place at x = 0, in Å from the defect's middle | move to x = 1, in Å | moments at x = 0 and 1, in μB | Bader charges likewise", "nearest_atoms": ["Ca1 | 0.08 1.08 1.81 | -0.01 0.05 0.11 | 0.00 0.12 | 1.60 1.56", "Ga1 | -0.48 -0.32 -1.89 | 0.46 -0.07 0.98 | 0.00 0.42 | 1.97 1.36", "O1 | -1.05 -1.84 -1.07 | 0.01 -0.06 -0.09 | 0.00 0.07 | -1.33 -1.32", "O2 | -1.03 1.15 -0.98 | 0.01 0.01 -0.11 | 0.00 0.07 | -1.34 -1.33", "O3 | 1.30 -0.37 -2.27 | 0.00 0.00 0.06 | 0.00 0.04 | -1.34 -1.34", "O4 | -2.06 1.14 1.70 | 0.00 0.00 -0.04 | 0.00 0.00 | -1.36 -1.37", "O5 | 0.55 2.91 0.77 | -0.01 0.00 0.01 | 0.00 0.00 | -1.36 -1.37", "O6 | 2.11 1.09 2.80 | 0.01 0.02 0.03 | 0.00 0.00 | -1.37 -1.37", "O7 | -0.47 1.03 -3.76 | 0.03 0.11 -0.12 | 0.00 0.00 | -1.35 -1.34", "Ga2 | -0.03 -2.13 2.37 | 0.01 0.04 -0.08 | 0.00 0.06 | 1.99 1.96", "O8 | -2.61 -0.37 -2.81 | -0.16 -0.01 -0.09 | 0.00 0.00 | -1.36 -1.35", "O9 | -0.08 -0.55 3.49 | 0.00 -0.01 0.01 | 0.00 0.01 | -1.35 -1.36", "O10 | -0.07 2.75 3.47 | 0.01 0.05 0.04 | 0.00 0.00 | -1.35 -1.36", "O11 | -0.47 -1.83 -3.83 | 0.02 -0.07 -0.07 | 0.00 0.00 | -1.35 -1.34", "Ga3 | -1.55 -0.39 -4.35 | 0.12 0.02 0.16 | 0.00 0.00 | 1.95 1.98", "Ga5 | 1.52 -1.90 -3.62 | -0.06 0.00 0.03 | 0.00 0.00 | 2.04 2.05", "Ga6 | -4.71 -0.38 -3.55 | 0.04 0.00 -0.03 | 0.00 0.00 | 2.04 2.05"]}, "curves_in_HSE06": {"columns": "x | Q in u½Å | the cell's energy in eV above its own minimum, of Ca_Ga–v_O(+1) | of Ca_Ga–v_O(0). Brackets mark a point that the curve leaves out, as one charge's electrons are changing their state there or before it, and a dash one that wasn't obtained.", "points": ["-0.56 | -5.47 | 2.654 | (3.665)", "-0.44 | -4.33 | 1.447 | (2.468)", "-0.32 | -3.12 | 0.642 | (1.666)", "-0.21 | -2.02 | 0.235 | (1.258)", "0.00 | 0.00 | 0.000 | (1.005)", "0.10 | 0.98 | 0.035 | (1.017)", "0.20 | 1.95 | 0.120 | (1.058)", "0.30 | 2.93 | 0.231 | (1.082)", "0.40 | 3.90 | 0.354 | (1.041)", "0.50 | 4.88 | 0.485 | 0.912", "0.60 | 5.85 | 0.632 | 0.704", "0.70 | 6.83 | 0.811 | 0.459", "0.80 | 7.80 | 1.043 | 0.229", "0.90 | 8.78 | 1.350 | 0.062", "1.00 | 9.75 | 1.748 | 0.000", "1.15 | 11.24 | 2.548 | 0.164", "1.29 | 12.58 | 3.461 | 0.603", "1.44 | 14.05 | 4.633 | 1.382", "1.61 | 15.72 | 6.088 | 2.556"]}, "host_crystal": {"primitive_cell_Å": ["0.0000 3.0398 0.0000", "-1.3888 0.0000 5.6410", "6.1283 -1.5199 0.0022"], "supercell_matrix": [[-2, -2, -1], [-4, 1, 0], [1, -1, -2]], "nearest_image_Å": 12.6, "means_over_directions_in_r²SCAN": {"optical_permittivity": 3.78, "static_permittivity": 11.0, "mean_longitudinal_optical_phonon_meV": 80}, "masses_of_one_band_and_valley_in_HSE06": {"electron": {"density_of_states": 0.27, "harmonic_mean": 0.27}, "hole": {"density_of_states": 3.7, "harmonic_mean": 3.6}}}, "notes_on_the_results": {"notes_with_values_in_HSE06_unless_they_name_another_method": ["Ca_Ga–v_O(0) is never the lowest charge (a negative U), by at least 0.47 eV: +1 and -1 are equal at 3.03 eV from the valence band's edge, though their lowest states and its own aren't all on one kind of site.", "In HSE06, DD-r²SCAN, HISS and r²SCAN an atom moves by over 0.6 Å, so one straight vibration describes the change only roughly."]}, "run_times": ["HSE06 relaxation and search for lower electronic states in our DFT code, 3 runs (169 atoms): 20 to 43 s each on one H100.", "HSE06 in our DFT code: both charges' relaxations, the points of both curves, and the searches for lower electronic states (169 atoms): 241 s on one H100.", "HSE06 relaxation of the perfect supercell, and band edges in the primitive cell, in our DFT code (170 atoms): 19 s on one H200.", "HSE06 electron–phonon couplings with the band edges in our DFT code (169 atoms): 115 s on one H100.", "DD-r²SCAN in our DFT code: both charges' relaxations, the points of both curves, and the searches for lower electronic states (169 atoms): 292 s on one H100.", "DD-r²SCAN relaxation of the perfect supercell, and band edges in the primitive cell, in our DFT code (170 atoms): 17 s on one H200.", "HISS in our DFT code: both charges' relaxations, the points of both curves, and the searches for lower electronic states (169 atoms): 310 s on one H100.", "HISS relaxation of the perfect supercell, and band edges in the primitive cell, in our DFT code (170 atoms): 51 s on one H200.", "r²SCAN in our DFT code: both charges' relaxations, the points of both curves, and the searches for lower electronic states (169 atoms): 1,179 s on 32 vCPUs (AMD EPYC 9755).", "r²SCAN relaxation of the perfect supercell, and band edges in the primitive cell, in our DFT code (170 atoms): 20 s on 32 vCPUs (AMD EPYC)."]}